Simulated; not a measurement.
{"subject": "Diffusion of one Zn adatom on W(100)", "series": ["Adatoms on W(100), in which the adatom changes", "Zn adatoms on metals' bcc (100) faces, in which the substrate's metal changes"], "substrate": "The cell has W₉₆ and one adatom, in 12.65 × 12.65 Å at 90°, and is 23.4 Å high. It was cut from the bcc crystal (a = 3.162 Å in r²SCAN+rVV10), and its lowest 32 atoms are held. The clean slab was relaxed in each semilocal method, also from one random shake, after which it distorted by up to 0.27 Å in r²SCAN+rVV10 (which lowers the cell by 1.60 eV). Each method keeps its own lowest structure, and the others' began from r²SCAN+rVV10's. No other reconstruction was tried, whatever the real face does.", "method": {"r²SCAN+rVV10": "Plane-wave PAW in the DFT code, with a cutoff of 450 eV (the middle of a smooth one), 3 × 3 k-points centred on Γ, Gaussian smearing of 0.15 eV extrapolated to zero, and a dipole correction. Sites and saddles were run without spin, unless a test of each found a lower magnetic state. Each site and saddle is converged to 0.03 eV/Å on DFT's own forces, and each saddle's DFT curvature along its path is negative or nearly zero, unless a doubt says otherwise. Forces had an SCF tolerance of 1e-6 eV an atom, which is looser than the default. Each energy had the default, and the program's search for lower electronic states. In a magnetic slab that search keeps the order of the slab's moments.", "PBEsol": "Converged in the same way at its own lattice constant (-0.2%), with a cutoff of 420 eV. Its points began at r²SCAN+rVV10's, and it had no search of its own for other sites or paths.", "RPBE": "Converged in the same way at its own lattice constant (+1.1%), with a cutoff of 420 eV. Its points began at r²SCAN+rVV10's, and it had no search of its own for other sites or paths.", "search": "The learned potential PET-MAD-S v1.6.0, corrected to this case's 16 r²SCAN+rVV10 points, proposed the structures. From 9 unlike places it found 1 site and traced 2 paths between sites, and 3 exchanges with one surface atom, of which DFT followed the lowest if it came within about 0.6 eV of the hops. Every energy here is DFT's, but which sites a saddle joins, and the stability of each point in other directions, rest on that corrected potential. An exchange that DFT didn't follow can still end far below the adatom's lowest site.", "left_out": "The energies have no zero-point or thermal part, and no spin–orbit coupling. The cell is neutral, and the surface has no defects but those named."}, "known_errors": ["Against 87 measured barriers on flat faces, mostly of metals, r²SCAN+rVV10's median error is 26% (0.08 eV), more often too high than too low, which misses our mark of 20%. Between cases that share an adatom or a substrate and differ by over 0.1 eV, it has the right order in 169 of 186 pairs, with a mean error of 47% of the mean difference. The measurements have errors too, and those of different laboratories sometimes differ severalfold. On the 67 that all three have, the median errors are 25% in r²SCAN+rVV10, 26% in PBEsol and 19% in RPBE.", "Against 26 measured adsorption energies of metal atoms, nearly all on metals, r²SCAN+rVV10's median error is 26% (0.53 eV; always guessing the measured median gives 15%), and it binds too strongly in 21. That misses our mark of 10%.", "A harder search from other starts, begun on another potential, was made for 24 random cases of this sort. It changed none of 31 barriers by over 0.03 eV, and 2 more had a value in only one of the searches. Rearranged structures are only met by chance, and it met one over 0.1 eV below the usual search's lowest in 1 of those cases. In one its lowest site was 1.6 eV (20%) higher.", "In 15 random cases on flat metals, two more layers with a finer k-mesh and more vacuum changed barriers by a mean of 0.01 eV (2% of their mean size) and at most 0.03 eV, and adsorption energies by a mean of 0.04 eV (1% or less of their mean size) and at most 0.14 eV. In 1 case the larger cell gave no barrier. In one more the two cells' lowest sites were unlike structures, 2.8 eV apart.", "In 11 random cases on flat metals, a wider cell changed barriers by a mean of 0.01 eV (3% of their mean size) and at most 0.07 eV, and adsorption energies by a mean of 0.04 eV (1% of their mean size) and at most 0.11 eV. In one more the two cells' lowest sites were unlike structures, 1.1 eV apart."], "meanings": "An adsorption energy is from the clean slab and the free atom, and is negative where the atom binds. A barrier for hopping is the highest saddle on the lowest route that was found from the adatom's lowest site to a copy of it, less that site's energy. A structure counts as rearranged, and not as a site, if an atom of the slab has left its place, or if the adatom lies over 2 Å below where it would touch the slab from above (by covalent radii).", "doubts": ["Some of these results are doubtful; see the notes after them."], "energies_eV": {"barrier for hopping, in the easiest direction": {"r²SCAN+rVV10": 0.793, "PBEsol": 0.81, "RPBE": 0.576}, "barrier for hopping, in any other direction": {"r²SCAN+rVV10": 0.902, "PBEsol": 0.928, "RPBE": 0.612}, "adsorption energy": {"r²SCAN+rVV10": -2.544, "PBEsol": -2.422, "RPBE": -1.556}}, "agreement_between_methods": ["The barrier for hopping spans 0.234 eV among these 3 methods, or 32% of their mean size.", "The adsorption energy spans 0.988 eV among these 3 methods, or 45% of their mean size.", "They agree on the sign of each energy that more than one of them gives."], "rates_per_second": {"about": "At 25, 100, 250 and 400 °C, for crossing one copy of that saddle from the site that its barrier counts from, by transition-state theory with no tunnelling or recrossing. Every method takes r²SCAN+rVV10's prefactors, which treat the adatom alone, on a held slab, as a quantum harmonic oscillator. The prefactors haven't been checked against measurements, and an error of 0.1 eV in a barrier changes a rate 49-fold at 25 °C and 5.6-fold at 400 °C.", "hopping, in the easiest direction": {"prefactor": "5.1e12, 5.0e12, 5.0e12, 5.0e12 (from vibrations of 4.0, 4.1 and 4.7 THz at the site, and 3.6 and 4.3 THz across the saddle)", "r²SCAN+rVV10": "2.0e-1, 9.8e1, 1.1e5, 5.7e6", "PBEsol": "1.0e-1, 5.8e1, 7.8e4, 4.3e6", "RPBE": "9.3e2, 8.3e4, 1.4e7, 2.4e8", "fastest_over_slowest": "9.0e3, 1.4e3, 1.8e2, 56"}, "hopping, in any other direction": {"prefactor": "7.6e12, 7.5e12, 7.4e12, 7.4e12 (from vibrations of 4.0, 4.1 and 4.7 THz at the site, and 2.2 and 4.7 THz across the saddle)", "r²SCAN+rVV10": "4.3e-3, 4.9e0, 1.5e4, 1.3e6", "PBEsol": "1.6e-3, 2.2e0, 8.5e3, 8.4e5", "RPBE": "3.4e2, 4.1e4, 9.5e6, 1.9e8", "fastest_over_slowest": "2.2e5, 1.9e4, 1.1e3, 2.3e2"}}, "routes_in_r²SCAN+rVV10": {"barrier for hopping, in the easiest direction": "On the corrected potential the route has 2 moves, of 3.0 and 3.0 Å, and advances by (3.2, 3.2) Å.", "barrier for hopping, in any other direction": "On the corrected potential the route has 2 moves, of 3.4 and 3.0 Å, and advances by (3.2, -3.2) Å."}, "sites_and_saddles_in_r²SCAN+rVV10": {"lowest site": {"place": "a fourfold hollow", "nearest_neighbours_A": "1 W at 2.65, 1 W at 2.69, 2 W at 2.70, 1 W at 2.81", "height_over_the_clean_slab's_outermost_atom_A": 1.34, "most_displaced_atom_of_the_slab": "W, by 0.17 Å", "adatom's_Bader_charge_e": -0.3, "adatom's_Hirshfeld_moment_muB": 0.0, "change_in_the_work_function_eV": 0.06, "atoms_around_the_adatom_A": "Zn 0.00 0.00 0.00; W -1.61 1.61 -1.36; W 1.66 -1.66 -1.31; W -1.85 -1.45 -1.33; W 1.45 1.85 -1.33; W -0.09 0.09 -2.80; W 3.03 0.13 -2.82; W -0.13 -3.03 -2.82"}, "saddle of the hop in the easiest direction": {"energy_over_the_lowest_site_eV": 0.793, "place": "a bridge", "nearest_neighbours_A": "2 W at 2.61", "height_over_the_clean_slab's_outermost_atom_A": 1.9, "most_displaced_atom_of_the_slab": "W, by 0.06 Å", "adatom's_Bader_charge_e": -0.09, "adatom's_Hirshfeld_moment_muB": 0.01, "cell's_moment_muB": 13.71, "change_in_the_work_function_eV": -0.06, "adatom's_rough_share_of_the_motion_along_the_path": 0.98, "atoms_around_the_adatom_A": "Zn 0.00 0.00 0.00; W -0.19 1.80 -1.89; W 0.19 -1.80 -1.89; W -1.55 -0.03 -3.39; W 1.55 0.02 -3.39; W -2.93 1.39 -1.87; W 2.93 -1.39 -1.87; W -3.34 -1.41 -1.90; W 3.34 1.41 -1.90"}, "saddle of the hop in another direction": {"energy_over_the_lowest_site_eV": 0.902, "place": "a bridge", "nearest_neighbours_A": "2 W at 2.63", "height_over_the_clean_slab's_outermost_atom_A": 2.26, "most_displaced_atom_of_the_slab": "W, by 0.03 Å", "adatom's_Bader_charge_e": -0.06, "adatom's_Hirshfeld_moment_muB": 0.0, "cell's_moment_muB": 13.75, "change_in_the_work_function_eV": -0.19, "adatom's_rough_share_of_the_motion_along_the_path": 0.99, "atoms_around_the_adatom_A": "Zn 0.00 0.00 0.00; W -1.38 -0.18 -2.24; W 1.38 0.18 -2.24; W 0.02 -1.61 -3.76; W -0.02 1.61 -3.76; W -1.77 -2.95 -2.25; W 1.77 2.95 -2.25"}}, "clean_surface": {"work_function_eV": {"r²SCAN+rVV10": 4.43, "PBEsol": 4.42, "RPBE": 4.17}, "top_layer's_d_band_centre_from_the_Fermi_level_eV": {"r²SCAN+rVV10": {"W": 0.11}}, "largest_Hirshfeld_moment_of_an_atom_muB": {"r²SCAN+rVV10": 0.47, "PBEsol": 0.0, "RPBE": 0.0}}, "free_atom": {"moment_muB": {"r²SCAN+rVV10": 0.0, "PBEsol": 0.0, "RPBE": 0.0}}, "notes_on_the_results": {"doubts": ["For the clean slab, the program warned in r²SCAN+rVV10 that a lower electronic state was seen but not reached.", "The clean slab is magnetic in r²SCAN+rVV10 (up to 0.47 μB on an atom), but not in PBEsol and RPBE. That magnetism may be an error of the functional, which its values then carry."]}, "run_times": ["r²SCAN+rVV10 relaxation of a bulk metal in the DFT code (1 atoms): 9 s on 8 vCPUs (AMD EPYC).", "r²SCAN+rVV10 relaxation of a clean slab (96 atoms): 1,709 s on 16 vCPUs (AMD EPYC).", "search for sites and paths on the learned potential PET-MAD-S v1.6.0 (97 atoms): 239 s on 8 vCPUs (Intel Xeon).", "r²SCAN+rVV10 single points that steer the search in the DFT code, 3 runs (97 atoms): 12 to 22 s each on one H100.", "search for sites and paths on the learned potential PET-MAD-S v1.6.0, corrected to the DFT points so far, 2 runs (97 atoms): 251 to 295 s each on 8 vCPUs (AMD EPYC).", "r²SCAN+rVV10 points that settle a minimum, and its search for lower states, in the DFT code (97 atoms): 109 s on one H100.", "r²SCAN+rVV10 points that settle a saddle, and its search for lower states, in the DFT code, 2 runs (97 atoms): 451 to 505 s each on one H100.", "r²SCAN+rVV10 single point of a clean slab, with the search for lower states, in the DFT code (96 atoms): 4,902 s on 16 vCPUs (AMD EPYC).", "r²SCAN+rVV10 states of a free atom in the DFT code (1 atoms): 23 s on 8 vCPUs (AMD EPYC).", "r²SCAN+rVV10 single points for the adatom's vibrations in the DFT code, 3 runs (97 atoms): 33 to 51 s each on one H100.", "PBEsol relaxation of a bulk metal in the DFT code (1 atoms): 8 s on 8 vCPUs (AMD EPYC).", "PBEsol relaxation of a clean slab, 2 runs (96 atoms): 51 to 537 s each on 16 vCPUs (AMD EPYC).", "PBEsol single point of a clean slab, with the search for lower states, in the DFT code (96 atoms): 509 s on 16 vCPUs (AMD EPYC).", "PBEsol states of a free atom in the DFT code (1 atoms): 11 s on 8 vCPUs (AMD EPYC).", "PBEsol points that settle a minimum, and its search for lower states, in the DFT code (97 atoms): 48 s on one H100.", "PBEsol points that settle a saddle, and its search for lower states, in the DFT code, 2 runs (97 atoms): 44 to 48 s each on one H100.", "RPBE relaxation of a bulk metal in the DFT code (1 atoms): 7 s on 8 vCPUs (AMD EPYC).", "RPBE relaxation of a clean slab, 2 runs (96 atoms): 40 to 506 s each on 16 vCPUs (AMD EPYC).", "RPBE single point of a clean slab, with the search for lower states, in the DFT code (96 atoms): 444 s on 16 vCPUs (AMD EPYC).", "RPBE states of a free atom in the DFT code (1 atoms): 7 s on 8 vCPUs (AMD EPYC).", "RPBE points that settle a minimum, and its search for lower states, in the DFT code (97 atoms): 45 s on one H100.", "RPBE points that settle a saddle, and its search for lower states, in the DFT code, 2 runs (97 atoms): 46 to 52 s each on one H100."]}